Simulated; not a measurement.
{"formula": "CeRuSi", "space_group": "P4/nmm", "property": "Bader charges", "method": {"name": "r²SCAN, with Bader's analysis of the density", "program": "our DFT code", "known_error": "In our tests on over 100 crystals, our DFT code's and VASP's mean charges of an element differed by 0.01 e in the median, and by about 0.3 e at most, in perchlorates, where our DFT code's match a calculation with all the electrons."}, "notes": ["A Bader charge is not an oxidation state: in a salt it's usually smaller, and in an alloy it also counts how the atoms share the space.", "Our own script averages the atoms' charges, and gives any maximum of the density on a bond between two like atoms of a non-metal or metalloid to those atoms.", "Electrons between the atoms, as in an electride, count as an atom's unless the density has a maximum there.", "The remaining notes are on the crystal's structure and ground state.", "A real form can lie above another if it is made at high pressure or temperature. DFT can also misrank two forms, as r²SCAN puts rutile above anatase, and hcp Co above bcc.", "r²SCAN leaves the 4f electron of trivalent Ce at the Fermi level, which can make an insulator a metal. A partly filled 4f shell has several states in r²SCAN, and a calculation can end in one that is up to 0.1 eV per atom above the lowest.", "r²SCAN can give a metal moments that are too large, or that the real one lacks, and can choose the wrong order."], "caution": "The crystal's structure or ground state is in some doubt; see the notes after the results.", "values": {"mean_charges_e": {"Ce": 1.24, "Ru": -0.97, "Si": -0.28}, "mean_basin_volumes_Å3": {"Ce": 24.0, "Ru": 18.2, "Si": 19.0}}, "structure": {"origin_choice": 2, "cell": {"a": 4.212, "c": 6.9}, "sites": [["Ce", "2c", 0.25, 0.25, 0.3201], ["Ru", "2a", 0.75, 0.25, 0], ["Si", "2c", 0.25, 0.25, 0.8262]], "relaxed_in": "r²SCAN", "starting_structure": "a measured one from the Crystallography Open Database"}, "ground_state": {"method": "r²SCAN", "program": "our DFT code", "energy_above_hull_meV_per_atom": 9, "magnetic_order": "ferromagnetic", "kind_of_order_is_decided_in_this_method": false}, "notes_on_the_results": {"notes": ["The remaining notes are on the crystal's structure and ground state.", "The crystal lies 9 meV per atom above another structure of this formula, one built by analogy with a form of TbRuSi, in space group Pnma.", "The magnetic order is undecided, since the lowest states are too close to rank with confidence."]}, "run_times": {"this_property": ["Our DFT code, r²SCAN single point with Bader charges (6 atoms, 864 k-points, spin-polarised): 3.1 min on 4 vCPUs (AMD EPYC)."]}}